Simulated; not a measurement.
{"material": "amorphous Ge₀.₆Al₀.₄O₁.₁N₀.₄₇ on 4H-SiC", "family": "amorphous insulators on GaN and silicon carbide", "design": {"channel": "4H-SiC", "host": "Ge", "guest": "Al", "share": 0.4, "nitrogen": 0.3}, "what": "one periodic stack of amorphous Ge₀.₆Al₀.₄O₁.₁N₀.₄₇ and 4H-SiC(0001), with two interfaces", "formula": "Al18C120Ge27H24N24O57Si120", "method": "Quenched from the melt with the learned potential PET-MAD, and partly relaxed in r²SCAN with the channel's inner planes held. The barriers use this stack's line-up, HSE06 edges for the channel, and dielectric-dependent PBE0 edges for the vibrating glass. The channel is two mirrored halves, whose backs are capped with hydrogen and face each other across a gap.", "check_against_measurements": {"summary": "Barriers for holes were compared with 18 photoemission values from three groups, mostly of simple oxides on GaN. A change of insulator within one group's values was 0.63 eV off, against 1.03 eV for predicting no change, but among the metal oxides alone it was hardly better than predicting no change. Barriers for electrons failed the same check (1.6 eV off, no better than no change), and oxynitrides, the interface's own dipole and the other properties are unchecked.", "properties": {"barrier for holes": {"bar": "missed, with an error in a change of 0.63 eV, where 0.5 was allowed and predicting no change gives 1.03", "least_change_taken_as_resolved": "0.65 eV"}}, "failed": {"barrier for electrons": "an error in a change of 1.63 eV, against a bar of 0.50 and 1.60 for predicting no change"}}, "known_limit": "Against 12 measured cases on GaN and SiC, ten of this method's conduction edges were within about 0.8 eV, as often high as low. MgO's was about 3 eV too low, and that of an oxide of Al and Ti 1.5 eV too high. So a change in the barrier for electrons between insulators was no better than predicting none.", "caveats": ["By our own rule, a cell is partly crystallised if its cations' strongest Bragg peak is over half a perfect crystal's. Glassy ones have 0.15 to 0.4 of it, and some lie between.", "The hybrid's gaps of these glasses can miss those of real films by about 2 eV either way. Silica's is 9.9 eV against a measured 8.9 (Afanas'ev and Stesmans, 2000), and MgO's barriers on GaN are 2.3 eV for holes and 0.1 for electrons, against a measured 1.2 and 2.8 (Supardan and colleagues, 2019)."], "quench_ps": 13.8, "partly_crystallised": false, "strongest_bragg_peak_of_the_cations": 0.2, "barriers_ev": {"electrons": 0.003, "holes": 1.986}, "r2scan_gap_at_one_k_point_ev": 1.529, "largest_force_left_ev_angstrom": 0.1, "structure_from_learned_potential": {"lattice_angstrom": [[9.228, 5.328, 0.0], [-9.228, 5.328, 0.0], [0.0, 0.0, 47.321]], "sites_fractional": [["Si", 0.0013, 0.5081, 0.5808], ["Si", 0.1658, 0.8385, 0.579], ["Si", 0.9986, 0.9998, 0.5796], ["Si", 0.1679, 0.3409, 0.5811], ["Si", 0.3325, 0.6698, 0.5783], ["Si", 0.3307, 0.1708, 0.5793], ["Si", 0.4996, 0.5002, 0.5802], ["Si", 0.6652, 0.835, 0.5797], ["Si", 0.5, 0.0016, 0.5786], ["Si", 0.6657, 0.3317, 0.5776], ["Si", 0.8321, 0.6678, 0.5779], ["Si", 0.8345, 0.1671, 0.5802], ["C", 0.1662, 0.6717, 0.5657], ["C", 0.332, 0.0042, 0.5665], ["C", 0.1648, 0.1707, 0.5665], ["C", 0.3349, 0.5024, 0.5662], ["C", 0.4999, 0.8353, 0.5649], ["C", 0.4984, 0.3339, 0.5658], ["C", 0.6654, 0.6671, 0.5665], ["C", 0.8336, 0.0003, 0.5663], ["C", 0.6683, 0.1668, 0.5651], ["C", 0.833, 0.5016, 0.5659], ["C", 0.9987, 0.834, 0.5653], ["C", 0.001, 0.3388, 0.5675], ["Si", 0.1664, 0.6675, 0.526], ["Si", 0.3329, 0.0007, 0.5261], ["Si", 0.1662, 0.1678, 0.5264], ["Si", 0.3336, 0.5, 0.5263], ["Si", 0.5003, 0.8338, 0.5257], ["Si", 0.4991, 0.3332, 0.5259], ["Si", 0.6659, 0.6665, 0.5261], ["Si", 0.8333, 0.0002, 0.5263], ["Si", 0.6673, 0.1663, 0.5258], ["Si", 0.8338, 0.5001, 0.5259], ["Si", 0.9997, 0.8333, 0.5257], ["Si", 0.0004, 0.3345, 0.5269], ["C", 0.1667, 0.5, 0.5127], ["C", 0.3333, 0.8333, 0.5127], ["C", 0.1667, 1.0, 0.5127], ["C", 0.3333, 0.3333, 0.5127], ["C", 0.5, 0.6667, 0.5127], ["C", 0.5, 0.1667, 0.5127], ["C", 0.6667, 0.5, 0.5127], ["C", 0.8333, 0.8333, 0.5127], ["C", 0.6667, 1.0, 0.5127], ["C", 0.8333, 0.3333, 0.5127], ["C", 0.0, 0.6667, 0.5127], ["C", 0.0, 0.1667, 0.5127], ["Si", 0.1667, 0.5, 0.4727], ["Si", 0.3333, 0.8333, 0.4727], ["Si", 0.1667, 1.0, 0.4727], ["Si", 0.3333, 0.3333, 0.4727], ["Si", 0.5, 0.6667, 0.4727], ["Si", 0.5, 0.1667, 0.4727], ["Si", 0.6667, 0.5, 0.4727], ["Si", 0.8333, 0.8333, 0.4727], ["Si", 0.6667, 1.0, 0.4727], ["Si", 0.8333, 0.3333, 0.4727], ["Si", 0.0, 0.6667, 0.4727], ["Si", 0.0, 0.1667, 0.4727], ["C", 0.1667, 0.6667, 0.4594], ["C", 0.3333, 0.0, 0.4594], ["C", 0.1667, 0.1667, 0.4594], ["C", 0.3333, 0.5, 0.4594], ["C", 0.5, 0.8333, 0.4594], ["C", 0.5, 0.3333, 0.4594], ["C", 0.6667, 0.6667, 0.4594], ["C", 0.8333, 0.0, 0.4594], ["C", 0.6667, 0.1667, 0.4594], ["C", 0.8333, 0.5, 0.4594], ["C", 0.0, 0.8333, 0.4594], ["C", 0.0, 0.3333, 0.4594], ["Si", 0.1667, 0.6667, 0.4195], ["Si", 0.3333, 0.0, 0.4195], ["Si", 0.1667, 0.1667, 0.4195], ["Si", 0.3333, 0.5, 0.4195], ["Si", 0.5, 0.8333, 0.4195], ["Si", 0.5, 0.3333, 0.4195], ["Si", 0.6667, 0.6667, 0.4195], ["Si", 0.8333, 0.0, 0.4195], ["Si", 0.6667, 0.1667, 0.4195], ["Si", 0.8333, 0.5, 0.4195], ["Si", 0.0, 0.8333, 0.4195], ["Si", 0.0, 0.3333, 0.4195], ["C", 1.0, 0.5, 0.4063], ["C", 0.1667, 0.8333, 0.4063], ["C", 0.0, 0.0, 0.4063], ["C", 0.1667, 0.3333, 0.4063], ["C", 0.3333, 0.6667, 0.4063], ["C", 0.3333, 0.1667, 0.4063], ["C", 0.5, 0.5, 0.4063], ["C", 0.6667, 0.8333, 0.4063], ["C", 0.5, 1.0, 0.4063], ["C", 0.6667, 0.3333, 0.4063], ["C", 0.8333, 0.6667, 0.4063], ["C", 0.8333, 0.1667, 0.4063], ["Si", 1.0, 0.5, 0.3663], ["Si", 0.1667, 0.8333, 0.3663], ["Si", 0.0, 0.0, 0.3663], ["Si", 0.1667, 0.3333, 0.3663], ["Si", 0.3333, 0.6667, 0.3663], ["Si", 0.3333, 0.1667, 0.3663], ["Si", 0.5, 0.5, 0.3663], ["Si", 0.6667, 0.8333, 0.3663], ["Si", 0.5, 1.0, 0.3663], ["Si", 0.6667, 0.3333, 0.3663], ["Si", 0.8333, 0.6667, 0.3663], ["Si", 0.8333, 0.1667, 0.3663], ["C", 0.1667, 0.6667, 0.353], ["C", 0.3333, 0.0, 0.353], ["C", 0.1667, 0.1667, 0.353], ["C", 0.3333, 0.5, 0.353], ["C", 0.5, 0.8333, 0.353], ["C", 0.5, 0.3333, 0.353], ["C", 0.6667, 0.6667, 0.353], ["C", 0.8333, 0.0, 0.353], ["C", 0.6667, 0.1667, 0.353], ["C", 0.8333, 0.5, 0.353], ["C", 0.0, 0.8333, 0.353], ["C", 0.0, 0.3333, 0.353], ["H", 0.1667, 0.6667, 0.3303], ["H", 0.3333, 0.0, 0.3303], ["H", 0.1667, 0.1667, 0.3303], ["H", 0.3333, 0.5, 0.3303], ["H", 0.5, 0.8333, 0.3303], ["H", 0.5, 0.3333, 0.3303], ["H", 0.6667, 0.6667, 0.3303], ["H", 0.8333, 0.0, 0.3303], ["H", 0.6667, 0.1667, 0.3303], ["H", 0.8333, 0.5, 0.3303], ["H", 0.0, 0.8333, 0.3303], ["H", 0.0, 0.3333, 0.3303], ["Si", 0.9955, 0.4958, 0.9989], ["Si", 0.1683, 0.8358, 0.0024], ["Si", 0.0024, 0.0016, 0.0016], ["Si", 0.1667, 0.333, 0.0006], ["Si", 0.3404, 0.6744, 0.9966], ["Si", 0.336, 0.1707, 1.0], ["Si", 0.5012, 0.5029, 0.9998], ["Si", 0.6702, 0.836, 0.0002], ["Si", 0.5041, 0.0045, 0.0008], ["Si", 0.6688, 0.3395, 0.0002], ["Si", 0.8357, 0.6688, 0.0005], ["Si", 0.8398, 0.1659, 0.0007], ["C", 0.1679, 0.6657, 0.0111], ["C", 0.3358, 0.0031, 0.0136], ["C", 0.1683, 0.1681, 0.0141], ["C", 0.3333, 0.5044, 0.012], ["C", 0.5023, 0.8362, 0.0132], ["C", 0.5021, 0.3361, 0.0136], ["C", 0.668, 0.6676, 0.0131], ["C", 0.8358, 0.9994, 0.0144], ["C", 0.6717, 0.1711, 0.0123], ["C", 0.8356, 0.5023, 0.0137], ["C", 0.0024, 0.8358, 0.0143], ["C", 0.0026, 0.3358, 0.0136], ["Si", 0.1672, 0.6657, 0.0525], ["Si", 0.3338, 0.0008, 0.0535], ["Si", 0.167, 0.167, 0.0536], ["Si", 0.3332, 0.5015, 0.0525], ["Si", 0.5, 0.8332, 0.053], ["Si", 0.5004, 0.334, 0.0532], ["Si", 0.6666, 0.6664, 0.053], ["Si", 0.8336, 0.9997, 0.0537], ["Si", 0.6675, 0.1674, 0.0529], ["Si", 0.8336, 0.5002, 0.0533], ["Si", 0.0003, 0.8338, 0.0539], ["Si", 0.0007, 0.3341, 0.0533], ["C", 0.1667, 0.5, 0.0664], ["C", 0.3333, 0.8333, 0.0664], ["C", 0.1667, 1.0, 0.0664], ["C", 0.3333, 0.3333, 0.0664], ["C", 0.5, 0.6667, 0.0664], ["C", 0.5, 0.1667, 0.0664], ["C", 0.6667, 0.5, 0.0664], ["C", 0.8333, 0.8333, 0.0664], ["C", 0.6667, 1.0, 0.0664], ["C", 0.8333, 0.3333, 0.0664], ["C", 0.0, 0.6667, 0.0664], ["C", 0.0, 0.1667, 0.0664], ["Si", 0.1667, 0.5, 0.1064], ["Si", 0.3333, 0.8333, 0.1064], ["Si", 0.1667, 1.0, 0.1064], ["Si", 0.3333, 0.3333, 0.1064], ["Si", 0.5, 0.6667, 0.1064], ["Si", 0.5, 0.1667, 0.1064], ["Si", 0.6667, 0.5, 0.1064], ["Si", 0.8333, 0.8333, 0.1064], ["Si", 0.6667, 1.0, 0.1064], ["Si", 0.8333, 0.3333, 0.1064], ["Si", 0.0, 0.6667, 0.1064], ["Si", 0.0, 0.1667, 0.1064], ["C", 0.1667, 0.6667, 0.1197], ["C", 0.3333, 0.0, 0.1197], ["C", 0.1667, 0.1667, 0.1197], ["C", 0.3333, 0.5, 0.1197], ["C", 0.5, 0.8333, 0.1197], ["C", 0.5, 0.3333, 0.1197], ["C", 0.6667, 0.6667, 0.1197], ["C", 0.8333, 0.0, 0.1197], ["C", 0.6667, 0.1667, 0.1197], ["C", 0.8333, 0.5, 0.1197], ["C", 0.0, 0.8333, 0.1197], ["C", 0.0, 0.3333, 0.1197], ["Si", 0.1667, 0.6667, 0.1596], ["Si", 0.3333, 0.0, 0.1596], ["Si", 0.1667, 0.1667, 0.1596], ["Si", 0.3333, 0.5, 0.1596], ["Si", 0.5, 0.8333, 0.1596], ["Si", 0.5, 0.3333, 0.1596], ["Si", 0.6667, 0.6667, 0.1596], ["Si", 0.8333, 0.0, 0.1596], ["Si", 0.6667, 0.1667, 0.1596], ["Si", 0.8333, 0.5, 0.1596], ["Si", 0.0, 0.8333, 0.1596], ["Si", 0.0, 0.3333, 0.1596], ["C", 1.0, 0.5, 0.1728], ["C", 0.1667, 0.8333, 0.1728], ["C", 0.0, 0.0, 0.1728], ["C", 0.1667, 0.3333, 0.1728], ["C", 0.3333, 0.6667, 0.1728], ["C", 0.3333, 0.1667, 0.1728], ["C", 0.5, 0.5, 0.1728], ["C", 0.6667, 0.8333, 0.1728], ["C", 0.5, 1.0, 0.1728], ["C", 0.6667, 0.3333, 0.1728], ["C", 0.8333, 0.6667, 0.1728], ["C", 0.8333, 0.1667, 0.1728], ["Si", 1.0, 0.5, 0.2128], ["Si", 0.1667, 0.8333, 0.2128], ["Si", 0.0, 0.0, 0.2128], ["Si", 0.1667, 0.3333, 0.2128], ["Si", 0.3333, 0.6667, 0.2128], ["Si", 0.3333, 0.1667, 0.2128], ["Si", 0.5, 0.5, 0.2128], ["Si", 0.6667, 0.8333, 0.2128], ["Si", 0.5, 1.0, 0.2128], ["Si", 0.6667, 0.3333, 0.2128], ["Si", 0.8333, 0.6667, 0.2128], ["Si", 0.8333, 0.1667, 0.2128], ["C", 0.1667, 0.6667, 0.2262], ["C", 0.3333, 0.0, 0.2262], ["C", 0.1667, 0.1667, 0.2262], ["C", 0.3333, 0.5, 0.2262], ["C", 0.5, 0.8333, 0.2262], ["C", 0.5, 0.3333, 0.2262], ["C", 0.6667, 0.6667, 0.2262], ["C", 0.8333, 0.0, 0.2262], ["C", 0.6667, 0.1667, 0.2262], ["C", 0.8333, 0.5, 0.2262], ["C", 0.0, 0.8333, 0.2262], ["C", 0.0, 0.3333, 0.2262], ["H", 0.1667, 0.6667, 0.2488], ["H", 0.3333, 0.0, 0.2488], ["H", 0.1667, 0.1667, 0.2488], ["H", 0.3333, 0.5, 0.2488], ["H", 0.5, 0.8333, 0.2488], ["H", 0.5, 0.3333, 0.2488], ["H", 0.6667, 0.6667, 0.2488], ["H", 0.8333, 0.0, 0.2488], ["H", 0.6667, 0.1667, 0.2488], ["H", 0.8333, 0.5, 0.2488], ["H", 0.0, 0.8333, 0.2488], ["H", 0.0, 0.3333, 0.2488], ["Ge", 0.3764, 0.4241, 0.7021], ["N", 0.6264, 0.1921, 0.6649], ["O", 0.9966, 0.046, 0.8562], ["O", 0.4931, 0.2027, 0.7139], ["Ge", 0.6566, 0.1619, 0.628], ["O", 0.0679, 0.6351, 0.8734], ["O", 0.6132, 0.7548, 0.8613], ["O", 0.8668, 0.1631, 0.9674], ["O", 0.0145, 0.8142, 0.9163], ["O", 0.8501, 0.4809, 0.9104], ["Ge", 0.8156, 0.3868, 0.9425], ["Al", 0.796, 0.0488, 0.7072], ["N", 0.4033, 0.1976, 0.8366], ["N", 0.3641, 0.9644, 0.9181], ["Ge", 0.3568, 0.989, 0.8785], ["N", 0.6992, 0.677, 0.667], ["Al", 0.8403, 0.6295, 0.6844], ["N", 0.1765, 0.3609, 0.6177], ["Al", 0.1564, 0.023, 0.636], ["O", 0.4906, 0.0056, 0.966], ["O", 0.1501, 0.8509, 0.6146], ["O", 0.2952, 0.0333, 0.6646], ["O", 0.649, 0.5742, 0.8145], ["Al", 0.1885, 0.8784, 0.6878], ["O", 0.1345, 0.9616, 0.7128], ["Al", 0.0005, 0.1545, 0.948], ["N", 0.9684, 0.3248, 0.6633], ["O", 0.9749, 0.3384, 0.8727], ["O", 0.677, 0.8566, 0.7104], ["O", 0.6741, 0.3585, 0.9655], ["Ge", 0.0804, 0.254, 0.7395], ["O", 0.2391, 0.6472, 0.8247], ["Al", 0.6126, 0.6713, 0.724], ["O", 0.5122, 0.816, 0.6628], ["Ge", 0.2434, 0.6542, 0.8608], ["Ge", 0.0039, 0.6826, 0.6326], ["O", 0.1643, 0.3081, 0.9653], ["O", 0.6673, 0.6801, 0.7619], ["N", 0.8356, 0.7267, 0.8662], ["Ge", 0.9945, 0.8732, 0.8001], ["N", 0.4045, 0.8535, 0.8611], ["N", 0.4963, 0.4822, 0.6171], ["N", 0.8224, 0.0236, 0.67], ["Al", 0.002, 0.1888, 0.8779], ["O", 0.9636, 0.7011, 0.8156], ["O", 0.3364, 0.6838, 0.6123], ["Ge", 0.1919, 0.1008, 0.8461], ["O", 0.5086, 0.4501, 0.7292], ["O", 0.1506, 0.1587, 0.7588], ["N", 0.824, 0.1603, 0.6164], ["Ge", 0.6609, 0.5535, 0.6382], ["O", 0.9736, 0.4737, 0.9639], ["Al", 0.1103, 0.4665, 0.6397], ["O", 0.738, 0.2101, 0.9284], ["O", 0.7541, 0.4412, 0.7525], ["Ge", 0.5835, 0.8928, 0.8755], ["O", 0.1674, 0.8429, 0.9665], ["Ge", 0.6923, 0.837, 0.67], ["Ge", 0.3649, 0.1055, 0.8015], ["Al", 0.8148, 0.642, 0.7525], ["O", 0.8324, 0.6637, 0.6137], ["O", 0.3937, 0.9574, 0.8008], ["O", 0.3124, 0.1718, 0.6152], ["O", 0.8749, 0.4744, 0.7022], ["Ge", 0.6608, 0.733, 0.7976], ["O", 0.2984, 0.8114, 0.7001], ["Ge", 0.3294, 0.8556, 0.9491], ["N", 0.0164, 0.5359, 0.6169], ["O", 0.4819, 0.4961, 0.9657], ["N", 0.1841, 0.9552, 0.8682], ["N", 0.3622, 0.7072, 0.959], ["Al", 0.8634, 0.3749, 0.734], ["O", 0.4622, 0.2229, 0.7744], ["Al", 0.3955, 0.8116, 0.8148], ["O", 0.646, 0.8245, 0.614], ["Ge", 0.0516, 0.9842, 0.7411], ["O", 0.9926, 0.1464, 0.9129], ["O", 0.0029, 0.9904, 0.6137], ["O", 0.5228, 0.7695, 0.8028], ["Ge", 0.8014, 0.6029, 0.8345], ["O", 0.3373, 0.1869, 0.9659], ["O", 0.1917, 0.3186, 0.7102], ["Al", 0.5439, 0.3162, 0.7437], ["N", 0.5364, 0.1557, 0.883], ["Al", 0.819, 0.9056, 0.8488], ["O", 0.7542, 0.0232, 0.8636], ["O", 0.7847, 0.2085, 0.7137], ["Al", 0.3406, 0.3389, 0.9506], ["N", 0.1652, 0.0351, 0.8092], ["O", 0.859, 0.6854, 0.9668], ["O", 0.7654, 0.4893, 0.6571], ["Al", 0.5492, 0.7609, 0.9397], ["O", 0.1231, 0.1573, 0.6538], ["N", 0.5027, 0.9993, 0.6147], ["Ge", 0.6539, 0.6392, 0.8838], ["O", 0.2362, 0.5745, 0.6642], ["O", 0.6743, 0.84, 0.9663], ["Al", 0.0001, 0.835, 0.9504], ["Al", 0.0247, 0.7917, 0.8816], ["O", 0.9363, 0.0696, 0.73], ["O", 0.0057, 0.3589, 0.7502], ["Ge", 0.564, 0.0894, 0.9179], ["Ge", 0.4601, 0.195, 0.6778], ["O", 0.305, 0.5598, 0.8817], ["Ge", 0.3173, 0.3324, 0.6352], ["N", 0.8302, 0.8794, 0.811], ["N", 0.9765, 0.8229, 0.7631], ["N", 0.7613, 0.427, 0.8505], ["Ge", 0.9008, 0.4465, 0.8764], ["N", 0.4299, 0.6119, 0.7084], ["O", 0.1999, 0.2712, 0.8632], ["N", 0.5255, 0.4534, 0.8737], ["O", 0.5861, 0.9167, 0.9135], ["N", 0.0212, 0.7576, 0.6671], ["Ge", 0.5593, 0.3081, 0.859], ["Ge", 0.3413, 0.4122, 0.8827], ["Ge", 0.8117, 0.3214, 0.678], ["O", 0.0069, 0.9981, 0.9656], ["O", 0.3104, 0.3432, 0.916], ["O", 0.603, 0.6713, 0.9162], ["N", 0.4177, 0.3473, 0.6698], ["Ge", 0.9501, 0.16, 0.6459], ["Al", 0.4908, 0.8297, 0.626], ["O", 0.787, 0.6697, 0.7174], ["Ge", 0.3578, 0.6996, 0.687], ["O", 0.6586, 0.3162, 0.6119]]}, "structure_after_r2scan": {"lattice_angstrom": [[9.228, 5.328, 0.0], [-9.228, 5.328, 0.0], [0.0, 0.0, 47.321]], "sites_fractional": [["Si", 0.0005, 0.5046, 0.5806], ["Si", 0.1642, 0.8353, 0.5789], ["Si", 0.9974, 0.9967, 0.5789], ["Si", 0.1673, 0.3375, 0.5809], ["Si", 0.3317, 0.6677, 0.5782], ["Si", 0.3293, 0.1682, 0.579], ["Si", 0.5001, 0.4987, 0.5796], ["Si", 0.6647, 0.8327, 0.5794], ["Si", 0.4987, 0.9988, 0.5785], ["Si", 0.6645, 0.3288, 0.5775], ["Si", 0.8319, 0.6654, 0.5775], ["Si", 0.8335, 0.1641, 0.5803], ["C", 0.1654, 0.6691, 0.5657], ["C", 0.331, 0.0017, 0.5667], ["C", 0.1642, 0.1682, 0.5662], ["C", 0.3342, 0.5003, 0.5662], ["C", 0.4991, 0.8331, 0.5648], ["C", 0.4978, 0.3318, 0.5657], ["C", 0.6657, 0.6658, 0.5664], ["C", 0.8326, 0.9983, 0.5662], ["C", 0.6673, 0.1645, 0.5651], ["C", 0.832, 0.4988, 0.5659], ["C", 0.998, 0.8312, 0.5651], ["C", 0.9999, 0.3355, 0.5676], ["Si", 0.1662, 0.6672, 0.526], ["Si", 0.3327, 0.0002, 0.5261], ["Si", 0.1661, 0.1674, 0.5263], ["Si", 0.3335, 0.4997, 0.5263], ["Si", 0.5001, 0.8335, 0.5257], ["Si", 0.4989, 0.3327, 0.5259], ["Si", 0.6661, 0.6664, 0.526], ["Si", 0.833, 0.9997, 0.5263], ["Si", 0.6672, 0.1658, 0.5258], ["Si", 0.8336, 0.4996, 0.5259], ["Si", 0.9996, 0.8327, 0.5256], ["Si", 0.0003, 0.3339, 0.5268], ["C", 0.1667, 0.5, 0.5127], ["C", 0.3333, 0.8333, 0.5127], ["C", 0.1667, 1.0, 0.5127], ["C", 0.3333, 0.3333, 0.5127], ["C", 0.5, 0.6667, 0.5127], ["C", 0.5, 0.1667, 0.5127], ["C", 0.6667, 0.5, 0.5127], ["C", 0.8333, 0.8333, 0.5127], ["C", 0.6667, 1.0, 0.5127], ["C", 0.8333, 0.3333, 0.5127], ["C", 0.0, 0.6667, 0.5127], ["C", 0.0, 0.1667, 0.5127], ["Si", 0.1667, 0.5, 0.4727], ["Si", 0.3333, 0.8333, 0.4727], ["Si", 0.1667, 1.0, 0.4727], ["Si", 0.3333, 0.3333, 0.4727], ["Si", 0.5, 0.6667, 0.4727], ["Si", 0.5, 0.1667, 0.4727], ["Si", 0.6667, 0.5, 0.4727], ["Si", 0.8333, 0.8333, 0.4727], ["Si", 0.6667, 1.0, 0.4727], ["Si", 0.8333, 0.3333, 0.4727], ["Si", 0.0, 0.6667, 0.4727], ["Si", 0.0, 0.1667, 0.4727], ["C", 0.1667, 0.6667, 0.4594], ["C", 0.3333, 0.0, 0.4594], ["C", 0.1667, 0.1667, 0.4594], ["C", 0.3333, 0.5, 0.4594], ["C", 0.5, 0.8333, 0.4594], ["C", 0.5, 0.3333, 0.4594], ["C", 0.6667, 0.6667, 0.4594], ["C", 0.8333, 0.0, 0.4594], ["C", 0.6667, 0.1667, 0.4594], ["C", 0.8333, 0.5, 0.4594], ["C", 0.0, 0.8333, 0.4594], ["C", 0.0, 0.3333, 0.4594], ["Si", 0.1667, 0.6667, 0.4195], ["Si", 0.3333, 0.0, 0.4195], ["Si", 0.1667, 0.1667, 0.4195], ["Si", 0.3333, 0.5, 0.4195], ["Si", 0.5, 0.8333, 0.4195], ["Si", 0.5, 0.3333, 0.4195], ["Si", 0.6667, 0.6667, 0.4195], ["Si", 0.8333, 0.0, 0.4195], ["Si", 0.6667, 0.1667, 0.4195], ["Si", 0.8333, 0.5, 0.4195], ["Si", 0.0, 0.8333, 0.4195], ["Si", 0.0, 0.3333, 0.4195], ["C", 1.0, 0.5, 0.4063], ["C", 0.1667, 0.8333, 0.4063], ["C", 0.0, 0.0, 0.4063], ["C", 0.1667, 0.3333, 0.4063], ["C", 0.3333, 0.6667, 0.4063], ["C", 0.3333, 0.1667, 0.4063], ["C", 0.5, 0.5, 0.4063], ["C", 0.6667, 0.8333, 0.4063], ["C", 0.5, 1.0, 0.4063], ["C", 0.6667, 0.3333, 0.4063], ["C", 0.8333, 0.6667, 0.4063], ["C", 0.8333, 0.1667, 0.4063], ["Si", 1.0, 0.5, 0.3663], ["Si", 0.1667, 0.8333, 0.3663], ["Si", 0.0, 0.0, 0.3663], ["Si", 0.1667, 0.3333, 0.3663], ["Si", 0.3333, 0.6667, 0.3663], ["Si", 0.3333, 0.1667, 0.3663], ["Si", 0.5, 0.5, 0.3663], ["Si", 0.6667, 0.8333, 0.3663], ["Si", 0.5, 1.0, 0.3663], ["Si", 0.6667, 0.3333, 0.3663], ["Si", 0.8333, 0.6667, 0.3663], ["Si", 0.8333, 0.1667, 0.3663], ["C", 0.1667, 0.6667, 0.353], ["C", 0.3333, 0.0, 0.353], ["C", 0.1667, 0.1667, 0.353], ["C", 0.3333, 0.5, 0.353], ["C", 0.5, 0.8333, 0.353], ["C", 0.5, 0.3333, 0.353], ["C", 0.6667, 0.6667, 0.353], ["C", 0.8333, 0.0, 0.353], ["C", 0.6667, 0.1667, 0.353], ["C", 0.8333, 0.5, 0.353], ["C", 0.0, 0.8333, 0.353], ["C", 0.0, 0.3333, 0.353], ["H", 0.1667, 0.6667, 0.3303], ["H", 0.3333, 0.0, 0.3303], ["H", 0.1667, 0.1667, 0.3303], ["H", 0.3333, 0.5, 0.3303], ["H", 0.5, 0.8333, 0.3303], ["H", 0.5, 0.3333, 0.3303], ["H", 0.6667, 0.6667, 0.3303], ["H", 0.8333, 0.0, 0.3303], ["H", 0.6667, 0.1667, 0.3303], ["H", 0.8333, 0.5, 0.3303], ["H", 0.0, 0.8333, 0.3303], ["H", 0.0, 0.3333, 0.3303], ["Si", 0.9938, 0.4933, 0.9989], ["Si", 0.1665, 0.8333, 0.0023], ["Si", 0.0009, 0.9991, 0.0016], ["Si", 0.1647, 0.3301, 0.0006], ["Si", 0.3381, 0.6705, 0.9969], ["Si", 0.3346, 0.1683, 0.9999], ["Si", 0.4994, 0.5003, 0.9998], ["Si", 0.6684, 0.8334, 1.0], ["Si", 0.5022, 0.0019, 0.0004], ["Si", 0.6671, 0.3366, 0.0], ["Si", 0.8336, 0.6662, 0.0004], ["Si", 0.8383, 0.1641, 0.0005], ["C", 0.1661, 0.6635, 0.0111], ["C", 0.3344, 0.0008, 0.0134], ["C", 0.1669, 0.1657, 0.014], ["C", 0.3318, 0.5012, 0.0121], ["C", 0.5011, 0.8342, 0.013], ["C", 0.501, 0.3341, 0.0134], ["C", 0.6664, 0.6654, 0.0131], ["C", 0.8342, 0.9974, 0.0141], ["C", 0.6699, 0.1684, 0.012], ["C", 0.8337, 0.5, 0.0135], ["C", 0.0011, 0.8335, 0.0141], ["C", 0.0012, 0.3337, 0.0136], ["Si", 0.1667, 0.6651, 0.0525], ["Si", 0.3336, 0.0005, 0.0534], ["Si", 0.1666, 0.1664, 0.0535], ["Si", 0.3328, 0.5008, 0.0526], ["Si", 0.4998, 0.833, 0.0529], ["Si", 0.5004, 0.3337, 0.0531], ["Si", 0.6663, 0.6659, 0.053], ["Si", 0.8333, 0.9993, 0.0535], ["Si", 0.6673, 0.1668, 0.0528], ["Si", 0.8332, 0.4998, 0.0532], ["Si", 0.0, 0.8336, 0.0538], ["Si", 0.0005, 0.3337, 0.0533], ["C", 0.1667, 0.5, 0.0664], ["C", 0.3333, 0.8333, 0.0664], ["C", 0.1667, 1.0, 0.0664], ["C", 0.3333, 0.3333, 0.0664], ["C", 0.5, 0.6667, 0.0664], ["C", 0.5, 0.1667, 0.0664], ["C", 0.6667, 0.5, 0.0664], ["C", 0.8333, 0.8333, 0.0664], ["C", 0.6667, 1.0, 0.0664], ["C", 0.8333, 0.3333, 0.0664], ["C", 0.0, 0.6667, 0.0664], ["C", 0.0, 0.1667, 0.0664], ["Si", 0.1667, 0.5, 0.1064], ["Si", 0.3333, 0.8333, 0.1064], ["Si", 0.1667, 1.0, 0.1064], ["Si", 0.3333, 0.3333, 0.1064], ["Si", 0.5, 0.6667, 0.1064], ["Si", 0.5, 0.1667, 0.1064], ["Si", 0.6667, 0.5, 0.1064], ["Si", 0.8333, 0.8333, 0.1064], ["Si", 0.6667, 1.0, 0.1064], ["Si", 0.8333, 0.3333, 0.1064], ["Si", 0.0, 0.6667, 0.1064], ["Si", 0.0, 0.1667, 0.1064], ["C", 0.1667, 0.6667, 0.1197], ["C", 0.3333, 0.0, 0.1197], ["C", 0.1667, 0.1667, 0.1197], ["C", 0.3333, 0.5, 0.1197], ["C", 0.5, 0.8333, 0.1197], ["C", 0.5, 0.3333, 0.1197], ["C", 0.6667, 0.6667, 0.1197], ["C", 0.8333, 0.0, 0.1197], ["C", 0.6667, 0.1667, 0.1197], ["C", 0.8333, 0.5, 0.1197], ["C", 0.0, 0.8333, 0.1197], ["C", 0.0, 0.3333, 0.1197], ["Si", 0.1667, 0.6667, 0.1596], ["Si", 0.3333, 0.0, 0.1596], ["Si", 0.1667, 0.1667, 0.1596], ["Si", 0.3333, 0.5, 0.1596], ["Si", 0.5, 0.8333, 0.1596], ["Si", 0.5, 0.3333, 0.1596], ["Si", 0.6667, 0.6667, 0.1596], ["Si", 0.8333, 0.0, 0.1596], ["Si", 0.6667, 0.1667, 0.1596], ["Si", 0.8333, 0.5, 0.1596], ["Si", 0.0, 0.8333, 0.1596], ["Si", 0.0, 0.3333, 0.1596], ["C", 1.0, 0.5, 0.1728], ["C", 0.1667, 0.8333, 0.1728], ["C", 0.0, 0.0, 0.1728], ["C", 0.1667, 0.3333, 0.1728], ["C", 0.3333, 0.6667, 0.1728], ["C", 0.3333, 0.1667, 0.1728], ["C", 0.5, 0.5, 0.1728], ["C", 0.6667, 0.8333, 0.1728], ["C", 0.5, 1.0, 0.1728], ["C", 0.6667, 0.3333, 0.1728], ["C", 0.8333, 0.6667, 0.1728], ["C", 0.8333, 0.1667, 0.1728], ["Si", 1.0, 0.5, 0.2128], ["Si", 0.1667, 0.8333, 0.2128], ["Si", 0.0, 0.0, 0.2128], ["Si", 0.1667, 0.3333, 0.2128], ["Si", 0.3333, 0.6667, 0.2128], ["Si", 0.3333, 0.1667, 0.2128], ["Si", 0.5, 0.5, 0.2128], ["Si", 0.6667, 0.8333, 0.2128], ["Si", 0.5, 1.0, 0.2128], ["Si", 0.6667, 0.3333, 0.2128], ["Si", 0.8333, 0.6667, 0.2128], ["Si", 0.8333, 0.1667, 0.2128], ["C", 0.1667, 0.6667, 0.2262], ["C", 0.3333, 0.0, 0.2262], ["C", 0.1667, 0.1667, 0.2262], ["C", 0.3333, 0.5, 0.2262], ["C", 0.5, 0.8333, 0.2262], ["C", 0.5, 0.3333, 0.2262], ["C", 0.6667, 0.6667, 0.2262], ["C", 0.8333, 0.0, 0.2262], ["C", 0.6667, 0.1667, 0.2262], ["C", 0.8333, 0.5, 0.2262], ["C", 0.0, 0.8333, 0.2262], ["C", 0.0, 0.3333, 0.2262], ["H", 0.1667, 0.6667, 0.2488], ["H", 0.3333, 0.0, 0.2488], ["H", 0.1667, 0.1667, 0.2488], ["H", 0.3333, 0.5, 0.2488], ["H", 0.5, 0.8333, 0.2488], ["H", 0.5, 0.3333, 0.2488], ["H", 0.6667, 0.6667, 0.2488], ["H", 0.8333, 0.0, 0.2488], ["H", 0.6667, 0.1667, 0.2488], ["H", 0.8333, 0.5, 0.2488], ["H", 0.0, 0.8333, 0.2488], ["H", 0.0, 0.3333, 0.2488], ["Ge", 0.3676, 0.4115, 0.7021], ["N", 0.6189, 0.1851, 0.665], ["O", 0.9886, 0.0268, 0.8568], ["O", 0.4795, 0.1887, 0.7138], ["Ge", 0.6539, 0.1574, 0.6282], ["O", 0.0611, 0.6186, 0.8735], ["O", 0.6081, 0.7401, 0.8619], ["O", 0.8659, 0.1634, 0.9671], ["O", 0.0089, 0.804, 0.9165], ["O", 0.8486, 0.4669, 0.9105], ["Ge", 0.813, 0.3737, 0.943], ["Al", 0.7843, 0.0347, 0.7078], ["N", 0.3947, 0.1824, 0.8367], ["N", 0.357, 0.9475, 0.9177], ["Ge", 0.3492, 0.9704, 0.8785], ["N", 0.7, 0.671, 0.6666], ["Al", 0.8352, 0.6178, 0.6847], ["N", 0.1766, 0.3539, 0.6177], ["Al", 0.1503, 0.0218, 0.6357], ["O", 0.4848, 0.9993, 0.9654], ["O", 0.1462, 0.8455, 0.6146], ["O", 0.2865, 0.0246, 0.6642], ["O", 0.6408, 0.5569, 0.815], ["Al", 0.183, 0.8685, 0.6875], ["O", 0.1274, 0.9466, 0.7133], ["Al", 0.9979, 0.1494, 0.9481], ["N", 0.9605, 0.3141, 0.6638], ["O", 0.9673, 0.321, 0.8712], ["O", 0.6689, 0.8421, 0.7111], ["O", 0.6708, 0.3506, 0.9651], ["Ge", 0.071, 0.238, 0.74], ["O", 0.2324, 0.6308, 0.8245], ["Al", 0.6039, 0.6564, 0.7244], ["O", 0.5038, 0.8011, 0.6627], ["Ge", 0.2355, 0.637, 0.8606], ["Ge", 0.0043, 0.6764, 0.6326], ["O", 0.1615, 0.3048, 0.9652], ["O", 0.6586, 0.6633, 0.7624], ["N", 0.8279, 0.7088, 0.8668], ["Ge", 0.9865, 0.8555, 0.8003], ["N", 0.3979, 0.8353, 0.8611], ["N", 0.5003, 0.4814, 0.6167], ["N", 0.8019, 0.0127, 0.6702], ["Al", 0.9912, 0.1703, 0.8777], ["O", 0.9549, 0.6827, 0.8158], ["O", 0.3361, 0.6811, 0.6122], ["Ge", 0.1841, 0.0835, 0.8465], ["O", 0.4992, 0.4363, 0.7293], ["O", 0.1382, 0.1408, 0.7596], ["N", 0.8216, 0.1559, 0.6167], ["Ge", 0.6653, 0.551, 0.6376], ["O", 0.9718, 0.4692, 0.9638], ["Al", 0.1025, 0.4529, 0.64], ["O", 0.7319, 0.1987, 0.9275], ["O", 0.743, 0.4252, 0.7528], ["Ge", 0.577, 0.8776, 0.8761], ["O", 0.1641, 0.8378, 0.9663], ["Ge", 0.6828, 0.8245, 0.6709], ["Ge", 0.3572, 0.0896, 0.8017], ["Al", 0.8054, 0.6252, 0.7525], ["O", 0.8324, 0.6588, 0.6136], ["O", 0.3902, 0.9443, 0.8012], ["O", 0.3093, 0.1701, 0.6152], ["O", 0.8657, 0.4606, 0.703], ["Ge", 0.6523, 0.7155, 0.798], ["O", 0.2919, 0.7995, 0.6993], ["Ge", 0.3236, 0.8447, 0.9493], ["N", 0.0148, 0.5289, 0.6169], ["O", 0.4778, 0.4938, 0.9656], ["N", 0.1769, 0.9351, 0.8677], ["N", 0.3575, 0.699, 0.9592], ["Al", 0.8534, 0.3595, 0.7346], ["O", 0.4514, 0.2055, 0.7742], ["Al", 0.3893, 0.7969, 0.8152], ["O", 0.6444, 0.8207, 0.6137], ["Ge", 0.0413, 0.9678, 0.7412], ["O", 0.9861, 0.136, 0.9129], ["O", 0.0, 0.9847, 0.6128], ["O", 0.5161, 0.7544, 0.8031], ["Ge", 0.7934, 0.586, 0.8349], ["O", 0.336, 0.1839, 0.9659], ["O", 0.1843, 0.3053, 0.7111], ["Al", 0.533, 0.3014, 0.7436], ["N", 0.528, 0.1377, 0.8829], ["Al", 0.8109, 0.8869, 0.8494], ["O", 0.7481, 0.0075, 0.8638], ["O", 0.7737, 0.1943, 0.7143], ["Al", 0.3369, 0.3344, 0.9509], ["N", 0.1573, 0.0171, 0.8097], ["O", 0.8553, 0.6821, 0.9667], ["O", 0.7626, 0.481, 0.657], ["Al", 0.5423, 0.7457, 0.9405], ["O", 0.1013, 0.1379, 0.6547], ["N", 0.502, 0.9947, 0.6148], ["Ge", 0.6466, 0.6222, 0.8844], ["O", 0.2332, 0.5557, 0.6641], ["O", 0.6709, 0.8345, 0.966], ["Al", 0.9968, 0.8302, 0.9505], ["Al", 0.0174, 0.7749, 0.8821], ["O", 0.9293, 0.0552, 0.7292], ["O", 0.9951, 0.342, 0.7507], ["Ge", 0.5565, 0.0743, 0.9184], ["Ge", 0.4517, 0.1849, 0.6774], ["O", 0.2945, 0.5412, 0.8815], ["Ge", 0.3264, 0.3383, 0.6341], ["N", 0.8223, 0.8599, 0.8116], ["N", 0.9669, 0.8061, 0.7632], ["N", 0.7531, 0.4102, 0.8509], ["Ge", 0.8939, 0.4289, 0.8765], ["N", 0.4244, 0.5995, 0.708], ["O", 0.1918, 0.2531, 0.8631], ["N", 0.5174, 0.4372, 0.8737], ["O", 0.5806, 0.9028, 0.9138], ["N", 0.0172, 0.7437, 0.6674], ["Ge", 0.5514, 0.2911, 0.8595], ["Ge", 0.3329, 0.3954, 0.8826], ["Ge", 0.8041, 0.3092, 0.6786], ["O", 0.0047, 0.9942, 0.9654], ["O", 0.3042, 0.3295, 0.9161], ["O", 0.594, 0.6567, 0.9164], ["N", 0.4069, 0.3354, 0.6696], ["Ge", 0.9384, 0.1461, 0.647], ["Al", 0.4901, 0.8252, 0.626], ["O", 0.7773, 0.6543, 0.7176], ["Ge", 0.3502, 0.6856, 0.6868], ["O", 0.6554, 0.3109, 0.6118]]}, "definitions": "The barrier for holes is the channel's valence edge less the insulator's, and that for electrons is the insulator's conduction edge less the channel's. By our own rule, the glass's valence edge passes over one filled level for every 20 anions, which in oxides usually puts it 0.2 to 0.7 eV under the highest, and with nitrogen can put it further. Its conduction edge passes over up to as many empty levels that are spread over fewer than ten atoms.", "run_times": ["r²SCAN and HSE06 on the channel's crystal (8 atoms): 8 s on 16 vCPUs (Intel Xeon).", "melt, quench and vibrations of the glass with PET-MAD, 6 runs (123 atoms): 1,290 to 2,899 s each on 4 vCPUs (AMD EPYC, Intel Xeon).", "r²SCAN relaxation of the glass in the DFT code, 6 runs (123 atoms): 88 to 394 s each on 16 vCPUs (AMD EPYC, Intel Xeon).", "levels of the glass in the DFT code, once with HSE06 and twice with dielectric-dependent PBE0, 6 runs (123 atoms): 463 to 954 s each on 16 vCPUs (AMD EPYC, Intel Xeon).", "melt and quench of the insulator on the channel with PET-MAD, 10 runs (294 atoms): 777 to 1,402 s each on 16 vCPUs (AMD EPYC, Intel Xeon).", "r²SCAN relaxation of the stack in the DFT code, 10 runs (390 atoms): 213 to 458 s each on 16 vCPUs (AMD EPYC, Intel Xeon)."]}